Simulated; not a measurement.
{"material": "amorphous SiO₂/largely crystalline HfO₂ with an oxide layer of 50% Ge and 50% Rb, at 3.6×10¹⁴ cations/cm²", "family": "thinner and thicker dipole layers between amorphous silica and largely crystalline hafnia", "design": {"dopant": "Rb", "codopant": "Ge", "share": 50, "cations": 4}, "added_cations_1e14_per_cm2": {"Ge": 1.81, "Rb": 1.81}, "method": "Learned potentials made this structure. NEP89 quenched the two films, and PET-MAD relaxed them, and then, with every mass set to 25 u, melted the middle of the stack at 5000 K, held it at 3200 K for 4.5 ps, cooled it to 1400 K in 9 ps and then to 100 K, and relaxed it. r²SCAN at 500 eV (PAW, Γ point, dipole correction) then relaxed it for up to 12 steps, towards 0.12 eV/Å. Atoms tagged 0 stayed where the potentials put them, and those tagged 2 moved as one body. The undoped stacks' and crystalline oxides' values were calculated beforehand in the DFT code, with the same PAW files. A threshold shift is the vacuum step of a blank, which is the same stack with a layer of HfO₂, less this stack's. The blank's layer has as many cations as this one. What HSE06 adds to the blank is taken from a blank with eight. No cell was tested for whether bonds still join the silica to the hafnia.", "check_against_measurements": "At this dose the method failed its check. With La, Al and Y, mean shifts from the blank were 0.165 V off, where predicting no shift gives 0.166, though the three came out in the measured order. From the stack with no layer, which wasn't the check's zero, they were 0.05 V off. The measured values were interpolated or scaled from other doses, and the other elements and quantities are unchecked at this one. No measured shift was compared for Ge. No measured shift was compared for Rb.", "limits": "There is no silicon channel, gate metal or fixed charge, and the layer was put at the interface by hand. The potentials have no explicit long-range electrostatics. PET-MAD's energies favour large dipoles more than r²SCAN's do, so it probably exaggerates differences between layers. The slab's free faces can set its gap. The melt's height is fixed by an assumed volume for each oxide, which the added thickness mostly repeats.", "note": "This is one small glass. Its step scatters from glass to glass by 0.6 to 1.2 V, depending on the layer, so only the mean of many is a prediction. A state's shares are as the DFT code divides it among the atoms, and another division would give other shares.", "zero_of_the_shifts": "The blank only adds HfO₂ to HfO₂, which should shift nothing, yet its vacuum step lies 0.21 ± 0.05 V from that of the stack with no layer, for an unknown cause. So the zero of these shifts is unsure by about that much, and those from the blank were mostly more negative than the measured ones.", "threshold_shift_of_all_cells_V": {"mean": -0.811, "standard_error": 0.086, "cells": 125, "mean_from_the_stack_with_no_layer": -0.596}, "r2SCAN": {"vacuum_step_hafnia_less_silica_eV": -1.812, "slab_gap_eV": 3.672, "highest_filled_state_shares": {"Si": 0.06, "O": 0.94, "Hf": 0.0, "Rb": 0.0, "Ge": 0.0}, "lowest_empty_state_shares": {"Si": 0.01, "O": 0.53, "Hf": 0.26, "Rb": 0.01, "Ge": 0.2}, "threshold_shift_V": 0.411, "largest_force_left_eV_per_angstrom": 0.075, "dopants": {"Ge": {"effective_coordination_number": 4.42, "oxygen_bond_angstrom": 1.802, "share_of_its_oxygens_on_Si": 0.22, "share_of_its_oxygens_on_Hf": 0.78}, "Rb": {"effective_coordination_number": 7.54, "oxygen_bond_angstrom": 3.061, "share_of_its_oxygens_on_Si": 0.75, "share_of_its_oxygens_on_Hf": 0.44}}, "Si_O_Si_bridges": 45, "oxygens_on_one_Si": 7, "O_O_bonds": 0}, "structure_from_the_learned_potentials": {"cell_angstrom": [10.5, 10.5, 28.0], "elements": "Si O O Si Si Si Si O O Si Si O Si O O O O O O Si O O Si O O O O Si O Si O Si O O O O O O Si O O O Si O Si O Si Si O Si O Si Si O O Si O O O O O O O Si O Si O O O O O O O O O Hf Hf Hf O O O Hf O Hf O Hf O Hf Hf Hf O O O Hf O O Hf Hf O O Hf Hf O O O Hf O O Hf O O Hf O O O O O Hf Hf O O Hf O O Hf O O Hf Hf O O O O O O O O O O O Hf O O O O O O Rb Ge Ge Rb O O", "tags": "000110000011010101110110011001011111011101001111100011011110010010101010121212222212222122112112112121211122111211212122112212222111211211211122111111111", "positions_angstrom": [[0.76, 0.581, 6.049], [4.452, 4.374, 8.215], [8.65, 3.185, 6.938], [3.322, 3.146, 12.178], [9.941, 5.437, 10.399], [4.683, 7.5, 6.748], [5.706, 1.906, 6.141], [0.191, 9.733, 6.755], [2.17, 0.05, 5.396], [8.631, 1.666, 6.349], [6.103, 7.19, 10.764], [4.496, 7.193, 10.534], [9.533, 9.768, 7.898], [10.403, 2.783, 13.037], [4.379, 6.017, 6.135], [0.609, 4.701, 11.315], [1.183, 1.844, 6.974], [1.475, 10.27, 10.78], [7.071, 3.411, 12.572], [6.133, 2.168, 13.015], [5.341, 3.475, 5.877], [5.739, 10.282, 9.595], [7.447, 5.008, 12.438], [3.704, 10.429, 7.651], [3.813, 7.754, 8.104], [4.048, 10.055, 11.663], [10.272, 6.974, 10.077], [9.352, 4.511, 7.542], [2.787, 3.875, 6.238], [0.694, 4.196, 12.845], [4.206, 8.718, 5.758], [10.335, 1.428, 13.957], [10.183, 9.56, 9.388], [8.679, 5.244, 11.452], [1.153, 8.583, 14.891], [6.243, 1.52, 14.541], [7.197, 1.58, 5.598], [6.367, 8.659, 11.492], [3.246, 4.285, 9.322], [6.266, 5.976, 11.848], [8.646, 0.603, 7.591], [3.762, 3.847, 10.793], [1.56, 3.396, 7.185], [2.054, 3.38, 8.731], [3.249, 7.219, 9.492], [2.332, 4.065, 13.082], [0.66, 8.714, 10.446], [2.838, 0.5, 10.971], [2.075, 8.168, 9.878], [7.62, 7.162, 7.897], [9.89, 1.242, 5.356], [4.726, 0.668, 8.681], [5.632, 10.087, 11.213], [2.558, 1.743, 11.996], [8.622, 8.436, 7.894], [0.258, 8.964, 13.555], [7.005, 6.943, 9.432], [3.667, 1.256, 9.764], [4.638, 2.804, 13.051], [9.582, 4.357, 9.138], [0.354, 4.46, 6.906], [0.609, 8.324, 12.1], [4.675, 0.869, 5.421], [4.265, 4.461, 6.59], [0.753, 1.738, 15.22], [3.661, 10.243, 6.026], [2.622, 5.752, 9.421], [8.454, 5.859, 7.313], [0.223, 5.324, 13.951], [5.608, 1.663, 7.758], [6.286, 0.871, 12.012], [6.298, 7.531, 7.01], [4.893, 5.346, 18.902], [6.572, 1.702, 22.642], [6.713, 9.199, 15.18], [5.134, 1.701, 21.116], [6.135, 1.865, 17.424], [10.389, 5.196, 21.112], [6.246, 10.45, 20.83], [9.016, 5.195, 22.58], [3.72, 6.956, 20.637], [10.384, 1.7, 21.113], [10.088, 3.462, 17.08], [5.131, 8.702, 21.122], [3.718, 10.454, 20.634], [7.719, 10.449, 22.214], [8.978, 3.441, 20.629], [3.376, 7.042, 18.461], [7.722, 6.948, 22.215], [7.722, 3.446, 22.212], [7.684, 0.665, 16.711], [2.211, 10.492, 16.89], [3.76, 8.706, 22.594], [0.865, 5.118, 17.42], [6.834, 6.584, 17.107], [8.972, 6.951, 20.63], [3.534, 10.474, 18.5], [8.794, 10.456, 18.46], [1.32, 8.701, 22.641], [10.099, 5.26, 18.984], [2.469, 6.951, 22.219], [8.758, 3.408, 18.566], [6.255, 3.449, 20.821], [10.113, 1.67, 18.941], [10.168, 10.425, 17.012], [3.435, 3.488, 18.522], [1.005, 3.448, 20.821], [6.577, 5.197, 22.642], [0.893, 1.752, 17.209], [5.032, 0.06, 17.047], [7.313, 3.615, 17.083], [2.471, 3.448, 22.216], [4.336, 7.424, 16.722], [2.322, 8.775, 18.677], [0.998, 6.95, 20.828], [4.878, 8.684, 18.935], [0.996, 10.452, 20.828], [8.607, 6.934, 18.476], [2.467, 10.452, 22.218], [9.012, 8.701, 22.585], [7.592, 5.152, 18.985], [5.898, 8.58, 17.029], [3.762, 1.701, 22.591], [3.727, 3.447, 20.633], [9.293, 6.466, 14.683], [6.247, 6.952, 20.831], [1.325, 5.198, 22.642], [10.383, 8.701, 21.114], [5.138, 5.198, 21.118], [1.739, 6.899, 17.042], [9.618, 6.507, 16.681], [10.07, 8.564, 18.803], [8.968, 10.451, 20.628], [4.943, 3.618, 17.132], [4.86, 1.748, 18.993], [6.572, 8.7, 22.644], [2.38, 1.716, 18.698], [7.594, 8.762, 18.238], [1.319, 1.704, 22.643], [7.549, 1.699, 18.864], [1.013, 8.861, 17.04], [2.349, 5.216, 18.837], [3.766, 5.2, 22.586], [9.012, 1.695, 22.587], [8.762, 1.008, 14.156], [0.4, 0.061, 13.299], [2.09, 3.533, 16.964], [3.348, 6.837, 13.734], [6.247, 4.989, 17.727], [7.457, 0.263, 15.018], [3.329, 0.418, 14.492], [9.312, 8.285, 13.964], [7.756, 5.54, 13.946]]}, "structure_after_r2SCAN": {"cell_angstrom": [10.5, 10.5, 28.0], "elements": "Si O O Si Si Si Si O O Si Si O Si O O O O O O Si O O Si O O O O Si O Si O Si O O O O O O Si O O O Si O Si O Si Si O Si O Si Si O O Si O O O O O O O Si O Si O O O O O O O O O Hf Hf Hf O O O Hf O Hf O Hf O Hf Hf Hf O O O Hf O O Hf Hf O O Hf Hf O O O Hf O O Hf O O Hf O O O O O Hf Hf O O Hf O O Hf O O Hf Hf O O O O O O O O O O O Hf O O O O O O Rb Ge Ge Rb O O", "tags": "000110000011010101110110011001011111011101001111100011011110010010101010121212222212222122112112112121211122111211212122112212222111211211211122111111111", "positions_angstrom": [[0.76, 0.581, 6.049], [4.452, 4.374, 8.215], [8.65, 3.185, 6.938], [3.304, 3.18, 12.142], [9.933, 5.511, 10.325], [4.683, 7.5, 6.748], [5.706, 1.906, 6.141], [0.191, 9.733, 6.755], [2.17, 0.05, 5.396], [8.631, 1.666, 6.349], [6.069, 7.23, 10.734], [4.457, 7.255, 10.534], [9.533, 9.768, 7.898], [10.387, 2.944, 12.795], [4.379, 6.017, 6.135], [0.664, 4.889, 11.225], [1.183, 1.844, 6.974], [1.515, 10.277, 10.684], [7.045, 3.463, 12.401], [6.12, 2.262, 12.938], [5.341, 3.475, 5.877], [5.746, 10.294, 9.59], [7.431, 5.051, 12.34], [3.704, 10.429, 7.651], [3.813, 7.754, 8.104], [4.043, 10.087, 11.617], [10.208, 7.043, 9.963], [9.352, 4.511, 7.542], [2.787, 3.875, 6.238], [0.714, 4.337, 12.73], [4.206, 8.718, 5.758], [10.38, 1.578, 13.685], [10.14, 9.626, 9.394], [8.7, 5.332, 11.415], [1.251, 8.827, 14.661], [6.322, 1.727, 14.495], [7.197, 1.58, 5.598], [6.361, 8.679, 11.488], [3.246, 4.29, 9.306], [6.23, 5.993, 11.78], [8.646, 0.603, 7.591], [3.782, 3.859, 10.767], [1.56, 3.396, 7.185], [2.054, 3.38, 8.731], [3.227, 7.225, 9.474], [2.328, 4.138, 13.015], [0.644, 8.738, 10.359], [2.842, 0.54, 10.92], [2.025, 8.162, 9.777], [7.62, 7.162, 7.897], [9.89, 1.242, 5.356], [4.726, 0.668, 8.681], [5.634, 10.108, 11.205], [2.54, 1.775, 11.954], [8.622, 8.436, 7.894], [0.266, 9.1, 13.385], [6.983, 6.964, 9.42], [3.688, 1.306, 9.743], [4.616, 2.85, 13.025], [9.582, 4.357, 9.138], [0.354, 4.46, 6.906], [0.58, 8.348, 11.99], [4.675, 0.869, 5.421], [4.265, 4.461, 6.59], [0.892, 1.879, 14.88], [3.661, 10.243, 6.026], [2.623, 5.753, 9.41], [8.454, 5.859, 7.313], [0.236, 5.45, 13.848], [5.608, 1.663, 7.758], [6.269, 0.885, 12.041], [6.298, 7.531, 7.01], [5.074, 5.6, 18.529], [6.742, 1.958, 22.275], [6.752, 9.357, 14.81], [5.304, 1.957, 20.749], [6.297, 2.092, 17.01], [10.559, 5.452, 20.745], [6.416, 10.706, 20.462], [9.187, 5.451, 22.213], [3.89, 7.212, 20.27], [10.554, 1.956, 20.746], [10.256, 3.7, 16.718], [5.301, 8.958, 20.755], [3.888, 10.71, 20.267], [7.889, 10.705, 21.847], [9.148, 3.696, 20.262], [3.534, 7.275, 18.114], [7.892, 7.204, 21.848], [7.892, 3.701, 21.845], [7.782, 0.726, 16.428], [2.335, 10.724, 16.599], [3.931, 8.962, 22.227], [1.036, 5.352, 17.067], [7.022, 6.805, 16.699], [9.142, 7.206, 20.263], [3.687, 10.724, 18.153], [8.935, 10.686, 18.115], [1.49, 8.957, 22.274], [10.271, 5.485, 18.637], [2.639, 7.206, 21.852], [8.921, 3.646, 18.197], [6.425, 3.705, 20.454], [10.273, 1.916, 18.582], [10.303, 10.662, 16.681], [3.613, 3.733, 18.141], [1.176, 3.704, 20.454], [6.748, 5.453, 22.275], [1.054, 1.989, 16.863], [5.156, 0.271, 16.714], [7.496, 3.846, 16.703], [2.641, 3.704, 21.848], [4.506, 7.652, 16.386], [2.488, 9.006, 18.362], [1.168, 7.206, 20.461], [5.041, 8.921, 18.593], [1.166, 10.707, 20.461], [8.753, 7.153, 18.157], [2.637, 10.708, 21.851], [9.183, 8.956, 22.218], [7.736, 5.384, 18.622], [6.058, 8.802, 16.714], [3.932, 1.957, 22.224], [3.897, 3.703, 20.266], [9.252, 6.575, 14.495], [6.417, 7.207, 20.464], [1.495, 5.454, 22.274], [10.553, 8.957, 20.747], [5.308, 5.454, 20.751], [1.914, 7.134, 16.705], [9.784, 6.715, 16.414], [10.236, 8.804, 18.47], [9.138, 10.707, 20.26], [5.116, 3.888, 16.739], [5.033, 2.018, 18.6], [6.743, 8.956, 22.278], [2.544, 1.978, 18.351], [7.751, 8.955, 17.938], [1.49, 1.96, 22.276], [7.713, 1.952, 18.468], [1.137, 9.089, 16.776], [2.515, 5.443, 18.483], [3.936, 5.455, 22.22], [9.182, 1.951, 22.22], [8.79, 1.268, 13.936], [0.307, 0.171, 13.023], [2.264, 3.771, 16.588], [3.347, 6.866, 13.718], [6.413, 5.215, 17.33], [7.543, 0.39, 14.728], [3.498, 0.342, 14.268], [9.339, 8.428, 13.872], [7.724, 5.562, 13.856]]}, "run_times": ["melt and quench of 2 cells with the learned potential PET-MAD, 64 runs (153 atoms): 1,929 to 5,661 s each on 4 vCPUs (AMD EPYC, Intel Xeon).", "r²SCAN relaxation, 128 runs (153 atoms): 96 to 841 s each on 16 vCPUs (AMD EPYC, Intel Xeon).", "HSE06 single point, 4 runs (153 atoms): 446 to 728 s each on 16 vCPUs (AMD EPYC, Intel Xeon)."]}